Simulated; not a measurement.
{"material": "amorphous Ta₇₁Bi₂₉ oxide", "nominal_atomic_percent": {"Bi": 9.03, "O": 68.85, "Ta": 22.12}, "how_its_cells_were_made": "The learned potential PET-MAD-S 1.6 cooled 6 melts of about 100 atoms (starting temperature 4300 to 4500 K) at 94 to 99 K/ps, with its pressure corrected to DFT's, to 45% of their starting temperature, and then to 300 K in a few ps. VASP, in r²SCAN+rVV10 without spin, then relaxed each glass's atoms and volume at 0 K. Springs kept the hot anions from pairing. So fast a quench leaves more disorder than a real glass has, and the composition may really crystallise or unmix.", "cell": "Number 6 of 6. One cell's values scatter about the glass's.", "atoms_in_the_cell": {"Bi": 9, "O": 66, "Ta": 21}, "structure": {"method": "A learned potential's quench, last relaxed in r²SCAN+rVV10 by our DFT code.", "cubic_cell_side_angstrom": 11.214, "positions_angstrom": {"Bi": [[4.76, 2.84, 8.72], [9.36, 4.96, 7.18], [6.36, 6.14, 5.12], [7.54, 6.13, 10.48], [7.61, 9.23, 1.96], [11.18, 0.45, 1.38], [5.82, 9.57, 5.13], [2.5, 9.08, 2.74], [10.31, 8.26, 4.74]], "O": [[0.68, 9.69, 4.92], [9.95, 9.43, 1.01], [0.56, 4.5, 10.83], [10.81, 3.24, 6.14], [0.84, 7.27, 11.1], [9.15, 3.66, 8.86], [3.92, 0.98, 7.89], [7.24, 10.42, 6.44], [6.05, 3.7, 4.4], [4.75, 3.8, 2.01], [5.68, 6.19, 3.12], [7.63, 4.71, 1.46], [3.13, 5.84, 3.79], [3.42, 10.8, 5.64], [2.44, 4.9, 1.48], [2.74, 6.46, 9.08], [8.29, 6.57, 8.4], [5.0, 6.17, 0.44], [0.58, 3.8, 3.58], [5.33, 8.41, 6.81], [8.93, 7.26, 2.17], [4.12, 1.39, 10.44], [6.87, 2.15, 11.2], [9.41, 3.48, 2.86], [8.59, 2.23, 5.08], [7.38, 4.27, 6.7], [11.14, 7.04, 8.53], [0.34, 2.03, 8.45], [3.97, 6.28, 6.58], [0.6, 8.15, 2.5], [3.5, 2.14, 4.02], [2.97, 8.35, 4.63], [4.95, 0.91, 1.83], [7.07, 2.05, 2.72], [10.66, 5.61, 1.83], [1.85, 4.78, 6.18], [2.01, 1.93, 6.15], [11.02, 1.06, 3.73], [9.31, 0.39, 8.26], [9.75, 8.48, 6.81], [0.48, 6.77, 5.07], [8.0, 9.33, 8.9], [7.14, 10.67, 0.5], [9.42, 7.12, 10.67], [4.78, 2.98, 6.55], [2.77, 3.46, 8.52], [4.25, 9.97, 10.91], [5.67, 1.19, 4.93], [6.91, 1.66, 7.5], [5.42, 9.04, 1.95], [1.71, 11.13, 9.9], [10.64, 1.18, 10.51], [3.33, 9.55, 8.19], [5.99, 11.21, 9.37], [7.17, 8.1, 4.55], [5.02, 7.74, 9.54], [9.2, 1.03, 1.58], [3.38, 7.57, 1.51], [0.28, 4.54, 8.48], [8.46, 5.64, 4.44], [0.92, 10.73, 7.38], [9.54, 3.4, 0.19], [2.12, 7.9, 6.89], [0.88, 2.38, 1.22], [6.92, 7.94, 0.28], [10.61, 9.55, 9.46]], "Ta": [[1.38, 3.32, 7.26], [8.21, 2.56, 1.34], [10.63, 3.16, 9.87], [2.37, 6.42, 5.39], [6.93, 2.63, 5.83], [4.2, 5.64, 2.11], [3.82, 1.5, 5.78], [8.87, 5.38, 2.65], [9.47, 8.18, 8.61], [3.99, 7.69, 7.94], [10.43, 2.63, 4.37], [4.93, 8.15, 0.33], [1.99, 9.69, 6.23], [3.48, 11.02, 9.44], [1.04, 6.09, 9.63], [10.58, 7.71, 1.06], [0.81, 4.15, 1.73], [5.2, 2.38, 3.14], [11.09, 0.06, 8.92], [7.47, 11.06, 8.13], [5.76, 0.6, 0.13]]}}, "density": {"method": "The volume that VASP's r²SCAN+rVV10 gave after the learned potential's quench.", "known_error": "It was 4% from the measured density (root mean square) in 45 oxide glasses and dense films.", "g_per_cm3": 7.93}, "thermal_conductivity": {"method": "Calculated by the harmonic theory of Allen and Feldman, in r²SCAN+rVV10 without spin, by our plane-wave PAW DFT code. That relaxed the cell's atoms again at its volume, to 0.003 eV/Å, and found its force constants by perturbation theory, at 500 eV and Γ. They were interpolated to 4×4×4 wavevectors, with the long-ranged forces of the Born charges. A mode's diffusivity sums its couplings to the others by the heat flux, and we gave that sum's delta function a Gaussian's standard deviation of 1.1 meV, which is four spacings of the lower half of the modes. The modes have Bose–Einstein statistics, and the structure is frozen at every temperature. Anharmonicity, the long free paths of sound waves, any electrons' heat and a film's interfaces are left out.", "known_error": "It usually reads low, and it failed its check on films. For about 55 bulk oxide glasses at room temperature, it gave a median 0.8 of the measured value, and 0.65 to 1.1 for eight in ten. About a quarter of those were measured as diffusivities, which we multiplied by our own heat capacities. For 19 oxide and nitride films the median was 0.8 too, but that range was 0.5 to 1.6, and it predicted the changes between one laboratory's films no better than assuming none. In–Zn and In–Ga–Zn oxides read 0.45 to 0.75, and no oxide of Hf or Zr could be checked. Other temperatures are nearly unchecked, and the cold values can be much lower still, as Si₃N₄'s was at 100 K.", "at_300_k_w_per_m_k": 0.578, "along_x_y_and_z_at_300_k_w_per_m_k": [0.559, 0.56, 0.614], "by_temperature_w_per_m_k": {"100 K": 0.301, "150 K": 0.403, "200 K": 0.479, "250 K": 0.536, "300 K": 0.578, "400 K": 0.632, "500 K": 0.664, "600 K": 0.683}}, "dielectric_response": {"method": "Perturbation theory in r²SCAN+rVV10 by our DFT code, on a shifted 2×2×2 mesh, with the ions' part from the harmonic modes at Γ. One soft mode can dominate that part in a cell.", "known_error": "These weren't themselves checked against measurements. In 356 oxide cells both constants were a median 2% above those of a method in VASP, whose static constant erred by about 25% against measured oxides. That one was 1.6 to 1.8 times too high for five of nine films with much La or Zr, and only 0.4 to 0.6 of the four highest measured constants, those of Nb₂O₅, SrTa₂O₆, LaLuO₃ and a bismuth borate.", "electronic_dielectric_constant": 4.48, "static_dielectric_constant": 22.1, "mean_born_charges_e": {"Bi": 4.12, "O": -2.52, "Ta": 6.15}}, "run_times": ["r²SCAN+rVV10 relaxation, perturbation theory with a field and Allen–Feldman sums in our DFT code (96 atoms): 565 s on 16 vCPUs (AMD EPYC)."]}